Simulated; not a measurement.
{"formula": "MgPd5Zn4", "space_group": "P4/mmm", "property": "Bader charges", "method": {"name": "r²SCAN, with Bader's analysis of the density", "program": "our DFT code", "known_error": "In our tests on over 100 crystals, our DFT code's and VASP's mean charges of an element differed by 0.01 e in the median, and by about 0.3 e at most, in perchlorates, where our DFT code's match a calculation with all the electrons."}, "notes": ["Sites are numbered by element in the order of the structure's list, and are given only where an element's atoms differ by 0.05 e or more.", "A Bader charge is not an oxidation state: in a salt it's usually smaller, and in an alloy it also counts how the atoms share the space.", "Our own script averages the atoms' charges, and gives any maximum of the density on a bond between two like atoms of a non-metal or metalloid to those atoms.", "Electrons between the atoms, as in an electride, count as an atom's unless the density has a maximum there."], "caution": "The crystal's structure or ground state is in some doubt; see the notes after the results.", "structure": {"cell": {"a": 2.923, "c": 16.694}, "sites": [["Mg", "1a", 0, 0, 0], ["Pd", "1d", 0.5, 0.5, 0.5], ["Pd", "2h", 0.5, 0.5, 0.1091], ["Pd", "2h", 0.5, 0.5, 0.304], ["Zn", "2g", 0, 0, 0.2054], ["Zn", "2g", 0, 0, 0.402]], "relaxed_in": "r²SCAN", "starting_structure": "a calculated one from the Alexandria database"}, "values": {"mean_charges_e": {"Mg": 1.57, "Pd": -0.69, "Zn": 0.47}, "charges_of_unlike_sites_e": {"Pd1": -0.47, "Pd2": -1.02, "Pd3": -0.47}, "mean_basin_volumes_Å3": {"Mg": 5.5, "Pd": 18.4, "Zn": 11.2}}, "ground_state": {"method": "r²SCAN", "program": "our DFT code", "energy_above_hull_meV_per_atom": 7, "magnetic_order": "none"}, "notes_on_the_results": {"notes": ["The remaining notes are on the crystal's structure and ground state.", "The crystal's relaxation moved far from the starting structure."]}, "run_times": {"this_property": ["Our DFT code, r²SCAN single point with Bader charges (10 atoms, 576 k-points): 27 s on 4 vCPUs (AMD EPYC)."]}}